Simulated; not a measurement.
{"formula": "Hf3TaN", "space_group": "Pmn2_1", "property": "orbital make-up of the electronic states", "method": {"name": "r²SCAN, with Löwdin's projections of the states", "program": "our DFT code", "known_error": "In our tests on 61 crystals, our DFT code and VASP agreed within 0.05 eV on a centre and 1 point on a share nine times in ten, but another choice of orbitals often changes a share by 10 to 60% of itself, and typically moves a centre by 0.1 eV, or by 0.3 for an early metal's d and 0.7 for a metal's p."}, "notes": ["Our DFT code projects the states on free atoms' orbitals, made orthogonal by Löwdin's method, and our own script averages over energy, so counts and shares are approximate.", "A shell's centre is the mean energy of the middle 80% of its filled states, over all its element's atoms, and its marks are the means around their 10% and 90% points. Its count includes its share of the bonds, so a formally empty shell has one too.", "What a shell has below the lowest energy that is counted, as in the 2s bands of N, O and F, is left out, so its count can be short.", "Energies are from the Fermi level, and states are counted down to −12 eV. A shell may have gaps between its marks, so its centre is a mean and needn't be a level. Weight in a distant band can pull a mark far out, and the centre too.", "Densities of states are of both spins, and are converged to about 5%, except beside narrow peaks and in dips. Those at the Fermi level are averaged over about 0.1 eV, so beside a steep edge they take in its tail.", "The rest of the states lies in shells that aren't named, such as most elements' outer s, or in no orbital, as between the atoms. Most metals' empty p shells aren't projected on, so their neighbours' counts and shares take in part of that weight.", "These states are calculated without spin–orbit coupling, which would split Hf 5d and Ta 5d."], "values": {"filled_shells": {"Hf 5d": {"electrons_per_atom": 2.9, "centre_eV": -2.13, "lower_mark_eV": -5.6, "upper_mark_eV": -0.6}, "Ta 5d": {"electrons_per_atom": 3.8, "centre_eV": -1.8, "lower_mark_eV": -4.6, "upper_mark_eV": -0.5}, "N 2p": {"electrons_per_atom": 4.1, "centre_eV": -5.45, "lower_mark_eV": -6.5, "upper_mark_eV": -2.8}}, "states_at_the_fermi_level_per_eV_per_atom": 0.58, "mean_states_per_eV_per_atom_in_ranges_from_the_fermi_level": {"−1.5 to 0 eV": 0.81, "−0.3 to 0 eV": 0.49, "0 to 0.3 eV": 0.67, "0 to 1.5 eV": 0.74}, "shares_at_the_fermi_level_percent": {"Hf 5d": 60, "Ta 5d": 30, "N 2p": 2, "the rest": 9}, "states_at_the_fermi_level_per_eV_per_atom_of_its_element": {"Hf 5d": 0.58, "Ta 5d": 0.85, "N 2p": 0.049}}, "structure": {"cell": {"a": 6.399, "b": 5.421, "c": 5.066}, "sites": [["Hf", "2a", 0, 0.168, 0], ["Hf", "4b", 0.2487, 0.6659, 0.0023], ["Ta", "2a", 0, 0.8189, 0.4902], ["N", "2a", 0, 0.5036, 0.7482]], "relaxed_in": "r²SCAN", "starting_structure": "a calculated one from the Alexandria database"}, "ground_state": {"method": "r²SCAN", "program": "our DFT code", "energy_above_hull_meV_per_atom": 93, "magnetic_order": "none"}, "notes_on_the_results": {"notes": ["Within 1.5 eV of the Fermi level the density of states, per eV and atom and averaged over about 0.1 eV, is highest (1.36) at −1.40 eV. It stays above half of that from −1.78 to −0.83 eV, which reaches beyond those 1.5 eV. Within 1.5 eV of the Fermi level it is lowest (0.42) at −0.30 eV."]}, "run_times": {"this_property": ["Our DFT code, r²SCAN single point with density of states (10 atoms, 294 k-points, 1,716-point k-mesh for the density of states): 81 s on 16 vCPUs (AMD EPYC)."]}}